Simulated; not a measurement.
{"formula": "Hf4Ga3", "space_group": "P6/mmm", "property": "relaxed structure and formation energy", "method": {"name": "r²SCAN", "program": "dft", "known_error": "On alloys and other crystals with few anions or none in our tests, it missed measured formation enthalpies by 0.05 eV per atom and volumes by 1.5% on average. Its competing phases and elements may have used any of our builds. Put on one zero, their energies agreed within 0.13 meV per atom in nine of ten, but about one magnetic run in fifty ended in another state."}, "notes": ["A learned potential took the relaxation's first steps, and DFT finished it. No distortion of lower symmetry was looked for, except any that an order of spins or orbitals brings, so the crystal may be unstable against one.", "The values with spin–orbit coupling rest on a further run, with no atom moved. All the others leave it out.", "The hull is built from a list of measured and predicted phases of these elements, in the same method. Most of those were relaxed by a learned potential and then loosely by DFT, which in a few left the potential's cell as it was.", "In our tests the cohesive energies of 22 transition metals missed by 0.4 eV per atom on average, and a compound carries its elements' errors in proportion.", "The states at the Fermi level are averaged over about 0.1 eV.", "A label such as Hf1 counts that element's sites, in the structure's order.", "The formation energy is relative to hcp Hf and α-Ga.", "Our list of phases has no other structure of this formula, so none was compared."], "structure": {"cell": {"a": 5.296, "c": 5.317}, "sites": [["Hf", "2c", "1/3", "2/3", 0], ["Hf", "2e", 0, 0, 0.2418], ["Ga", "3g", 0.5, 0, 0.5]], "relaxed_in": "r²SCAN", "before_relaxation": {"source": "a calculated one from the Alexandria database", "space_group": "P6/mmm", "cell": {"a": 5.322, "c": 5.362}, "sites": [["Hf", "2c", "1/3", "2/3", 0], ["Hf", "2e", 0, 0, 0.242], ["Ga", "3g", 0.5, 0, 0.5]]}}, "values": {"formation_energy_eV_per_atom": -0.495, "energy_above_hull_meV_per_atom": 57, "cohesive_energy_eV_per_atom": 5.35, "band_gap_eV": 0.0, "states_at_fermi_level_per_eV_per_atom": 0.28, "unenhanced_sommerfeld_coefficient_mJ_per_K2_per_mol_of_atoms": 0.65, "density_g_per_cm3": 11.87, "volume_Å3_per_atom": 18.45, "magnetic_order": "none", "formation_energy_with_spin_orbit_eV_per_atom": -0.494, "band_gap_with_spin_orbit_eV": 0.0, "states_at_fermi_level_with_spin_orbit_per_eV_per_atom": 0.28, "dimensions_of_bonding": 3, "is_polar": false, "nearest_neighbours_Å": {"Hf–Hf": 2.57, "Ga–Ga": 2.65}, "neighbours": {"Hf1": "9 Hf (3 at 3.06 and 6 at 3.32 Å) and 6 Ga at 3.07 Å", "Hf2": "8 Hf (1 at 2.57, 1 at 2.75 and 6 at 3.32 Å) and 6 Ga at 2.98 Å", "Ga": "4 Ga at 2.65 Å and 8 Hf (4 at 2.98 and 4 at 3.07 Å) [icosahedron]"}, "lowest_mixture_of_other_formulas": [{"formula": "Hf5Ga3", "space_group": "P6_3/mcm", "share_of_atoms": 0.571, "formation_energy_eV_per_atom": -0.513, "structure_is_from": "the Materials Project"}, {"formula": "HfGa", "space_group": "I4_1/amd", "share_of_atoms": 0.429, "formation_energy_eV_per_atom": -0.604, "structure_is_by_analogy": true}], "energy_above_that_mixture_meV_per_atom": 57}, "notes_on_the_results": {"notes": ["The HfGa in the mixture lies 29 meV per atom below a measured form, which is in space group Pbcm (COD 1522450).", "The relaxed crystal is itself among the listed phases, one built by analogy with a form of Hf₄Al₃.", "No lower state came from starting with parallel spins."]}, "run_times": {"relaxation_and_ground_state": ["The learned potential PET-MAD, first guess at the structure, which DFT may not use (7 atoms): 13 s on 4 vCPUs (AMD EPYC).", "r²SCAN single point, 5 runs (7 atoms): from 6 s (7×7×7 k-mesh, light settings) to 13 s (10×10×10 k-mesh) on 4 vCPUs (AMD EPYC), summing to 51 s.", "r²SCAN relaxation (7 atoms, 7×7×7 k-mesh, 5 steps): 10 s on 4 vCPUs (AMD EPYC).", "r²SCAN relaxation (7 atoms, 10×10×10 k-mesh, 5 steps): 10 s on 16 vCPUs (AMD EPYC).", "r²SCAN single point with band energies (7 atoms, 8×8×8 k-mesh, bands at 162 k-points): 23 s on 4 vCPUs (AMD EPYC).", "r²SCAN single point with density of states (7 atoms, 6×6×6 k-mesh, 12×12×12 k-mesh for the density of states): 14 s on 4 vCPUs (AMD EPYC).", "r²SCAN+SOC single point with density of states (7 atoms, 6×6×6 k-mesh, 12×12×12 k-mesh for the density of states): 21 s on 16 vCPUs (AMD EPYC).", "Together these used 16 vCPU-minutes."]}}